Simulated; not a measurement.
{"formula": "Ba2N", "space_group": "P-3m1", "property": "plasma frequency and Fermi velocity", "method": {"name": "r²SCAN+rVV10", "program": "The DFT code and BoltzTraP2 26.3.1", "known_error": "In our tests on 28 metals, its plasma frequencies missed the measured ones by 13% in the median and were mostly too high, most of all in the magnets Fe and FeSn, at 1.7 and 2.6 times the measured."}, "notes": ["BoltzTraP2 interpolated the bands from 612 irreducible k-points. The sums over the Fermi surface are at 300 K, without spin–orbit coupling. The plasma frequency is Drude's, unscreened. All electrons are taken to have one mean free path λ, which isn't calculated. Correlations that make electrons heavier are left out."], "values": {"plasma_frequency_eV": 2.17, "rms_fermi_velocity_1e5_m_per_s": 3.12, "resistivity_times_mean_free_path_1e-16_ohm_m2": 36.9, "lowest_plasma_frequency_eV": 0.94, "highest_plasma_frequency_eV": 2.57, "resistivity_times_mean_free_path_along_best_axis_1e-16_ohm_m2": 27.7, "resistivity_times_mean_free_path_along_worst_axis_1e-16_ohm_m2": 111}, "structure": {"cell": {"a": 3.972, "c": 7.593}, "sites": [["Ba", "2d", "1/3", "2/3", 0.1968], ["N", "1a", 0, 0, 0]], "relaxed_in": "r²SCAN+rVV10", "starting_structure": "a calculated one from the Alexandria database"}, "ground_state": {"method": "r²SCAN+rVV10", "program": "dft", "energy_above_hull_meV_per_atom": 0, "magnetic_order": "none"}, "notes_on_the_results": {"notes": ["The plasma frequency is 2.57 eV in the ab plane and 0.94 along c, with a root mean square of 2.17. On their own k-mesh, these sums have 0.64 states per eV and atom at the Fermi level.", "The resistivity times λ is 27.7 × 10⁻¹⁶ Ω m² in the ab plane and 111 along c, with a harmonic mean of 36.9."]}, "run_times": {"this_property": ["r²SCAN+rVV10 single point with band energies, 4 runs (3 atoms, 576 k-points): from 8 s (bands at 100 k-points) to 13 s (bands at 320 k-points) on 4 vCPUs (AMD EPYC), summing to 44 s.", "r²SCAN+rVV10 single point with band energies (3 atoms, 576 k-points, bands at 612 k-points): 7 s on 16 vCPUs (Intel Xeon).", "BoltzTraP2, band interpolation and Boltzmann transport, 3 runs (3 atoms, 2 bands): from 2 s (100 irreducible k-points) to 4 s (612 irreducible k-points) on 4 vCPUs (AMD EPYC), summing to 9 s.", "Together these used 5.4 vCPU-minutes."]}}